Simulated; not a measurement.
{"formula": "LaScIn6", "space_group": "P4/mmm", "property": "electric field gradients and quadrupole couplings", "method": {"name": "r²SCAN", "program": "dft", "known_error": "In our tests on 74 crystals, 83 quadrupole couplings of various elements lay typically 10% from the measured ones, and within 25% four times in five, though small ones can be far off."}, "notes": ["The gradients are for atoms at rest. Vzz is the tensor's principal value of largest size. A coupling is the size of eQVzz/h, for the isotope's tabulated quadrupole moment Q (Stone, IAEA, INDC(NDS)-0833, 2021). A site's number counts its element's sites in the structure's order.", "Spin–orbit coupling is left out, which can move the gradients at and beside In. In our tests it moved some heavy elements' by next to nothing, and Bi's in Bi₂Se₃ by over half."], "caution": "Some of these results are doubtful; see the notes after them.", "structure": {"cell": {"a": 4.648, "c": 9.216}, "sites": [["La", "1a", 0, 0, 0], ["Sc", "1b", 0, 0, 0.5], ["In", "1c", 0.5, 0.5, 0], ["In", "1d", 0.5, 0.5, 0.5], ["In", "4i", 0, 0.5, 0.265]], "relaxed_in": "r²SCAN", "starting_structure": "a calculated one from the Alexandria database"}, "values": {"sites": {"La": {"Vzz_1e21_V_per_m2": 3.66, "asymmetry": 0.0, "isotope": "139La", "quadrupole_coupling_size_MHz": 18.2, "highest_NQR_line_MHz": 3.9}, "Sc": {"Vzz_1e21_V_per_m2": -1.14, "asymmetry": 0.0, "isotope": "45Sc", "quadrupole_coupling_size_MHz": 6.05, "highest_NQR_line_MHz": 1.3}, "In1": {"Vzz_1e21_V_per_m2": 11.8, "asymmetry": 0.0, "Vzz_axis": "along c", "isotope": "115In", "quadrupole_coupling_size_MHz": 220, "highest_NQR_line_MHz": 36.6}, "In2": {"Vzz_1e21_V_per_m2": 9.3, "asymmetry": 0.0, "Vzz_axis": "along c", "isotope": "115In", "quadrupole_coupling_size_MHz": 174, "highest_NQR_line_MHz": 28.9}, "In3": {"Vzz_1e21_V_per_m2": 11.3, "asymmetry": 0.04, "Vzz_axis": "at right angles to c", "isotope": "115In", "quadrupole_coupling_size_MHz": 212, "highest_NQR_line_MHz": 35.2}}}, "ground_state": {"method": "r²SCAN", "program": "dft", "energy_above_hull_meV_per_atom": 7, "magnetic_order": "none"}, "notes_on_the_results": {"notes": ["By Löwdin's projections, In1's p orbital along the axis of Vzz holds 0.54 electrons, and the two across it 0.68 each on average; In2's p orbital along the axis of Vzz holds 0.59 electrons, and the two across it 0.76 each on average; In3's p orbital along the axis of Vzz holds 0.56 electrons, and the two across it 0.73 each on average. These counts move charge from anions to cations, so they compare only between sites with like neighbours, and to about 0.03 electron. In our tests an imbalance of under 0.2 electron followed the gradient poorly.", "At La and Sc, a coarser mesh of k-points may change the gradient by up to a quarter, or by 0.04 × 10²¹ V/m² where it is small."]}, "run_times": {"this_property": ["r²SCAN single point with electric field gradients (8 atoms, 1,944 k-points): 14 s on 16 vCPUs (AMD EPYC).", "r²SCAN single point with electric field gradients (8 atoms, 968 k-points): 34 s on 4 vCPUs (AMD EPYC).", "r²SCAN single point (8 atoms, 432 k-points): 18 s on 4 vCPUs (AMD EPYC).", "Together these used 7.2 vCPU-minutes."]}}